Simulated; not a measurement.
{"series": "the step X–H + H′₂ → X–H′ + HH′ (X is the site's own atom), at the dangling bonds in a stack of Si₃N₄ on Si(001)", "what_changes": "the site", "about": "These values are gathered from the members' own records, and the series may have further members that aren't given here. A pair of members is compared in the methods that have both. The methods disagree on it if two put it in opposite orders, each by more than any stated margin, and it's otherwise too close to tell if one is within that margin. Signs are counted likewise. A percentage is null where the mean size is within the margin. Agreement between methods doesn't show that they're right.", "quantities": [{"quantity": "the barrier from the start, in eV", "methods_and_checks": ["Plane-wave PAW DFT, with waves that fade out about a cutoff of 510 eV and end at 561, the one k-point (¼, ¼, ¼) and 0.01 eV of Gaussian smearing. A learned potential proposed each route, and r²SCAN and HSE06 each relaxed its ends and its elastic band, unless a member's note says otherwise. The other hybrids are single points on HSE06's path, and the other functionals on r²SCAN's. Each member has its own lowest route, so the partner atoms can differ, as well as what the series changes. A route has a start and an end. Each is this route's own local minimum, with the reactants or the products side by side, and their lowest form can lie well under it. Against 10 measured activation energies of H₂'s reaction with dangling bonds and of the H's loss, with zero-point terms, HSE06 was 0.35 eV off on average (16% of their size). That missed our marks, but beat predicting no change between like cases. The others' mean misses were: HISS 0.36 eV (17%), r²SCAN 0.39 eV (18%). At the Si and Ge of a channel, its barriers counted from H₂ in the gas were on average 0.33 eV too low (21%), and its energies to free an H atom 0.48 eV too high (18%). Some of the measured barriers count from H₂ dissolved in the oxide, which could move that first error by 0.1 eV (6%) either way. Those are all in Si, SiGe, SiC or SiO₂, and no other material's, passivant's or step's energy was checked."], "members": [{"member": "a dangling bond on N, backed by two Si, at H134, 1.6 Å into the amorphous Si₃N₄ from interface 1, Si(001) under Si₃N₄", "note": "In HSE06 the program warned that an end may lie above its minimum, which would make the barrier from it too low. In HSE06 the path passes a well of at least 1.26 eV, so it is more than one step, and only one of its tops was climbed. In r²SCAN the path passes a well of at least 0.84 eV, so it is more than one step, and only one of its tops was climbed.", "HSE06": 2.24, "HISS": 2.46, "r²SCAN": 2.22, "r²SCAN+rVV10": 2.22, "RPBE": 2.09}, {"member": "a dangling bond on N, backed by two Si, at H142, 3.3 Å into the amorphous Si₃N₄ from interface 1, Si(001) under Si₃N₄", "HSE06": 2.99, "HISS": 3.23, "r²SCAN": 2.91, "r²SCAN+rVV10": 2.89, "RPBE": 2.81}, {"member": "a dangling bond on N, backed by two Si, at H144, 3.0 Å into the amorphous Si₃N₄ from interface 1, Si(001) under Si₃N₄", "note": "In r²SCAN another route's end, with the products placed otherwise, lies 0.17 eV under this one's, so the barrier from there is that much higher.", "HSE06": 2.05, "HISS": 2.2, "r²SCAN": 2.01, "r²SCAN+rVV10": 2.0, "RPBE": 2.01}], "agreement": {"margin": 0.05, "all methods": {"on_each_member's_sign": {"agree": 3, "disagree": 0}, "on_each_pair's_order": {"agree": 3, "disagree": 0}}, "HISS against HSE06": {"on_each_member's_sign": {"agree": 3, "disagree": 0}, "on_each_pair's_order": {"agree": 3, "disagree": 0}, "mean_difference": 0.203, "mean_absolute_difference_as_percent_of_the_mean_size": 8.4, "mean_absolute_difference_in_changes_between_members_as_percent_of_their_mean_size": 9.6}, "r²SCAN against HSE06": {"on_each_member's_sign": {"agree": 3, "disagree": 0}, "on_each_pair's_order": {"agree": 3, "disagree": 0}, "mean_difference": -0.0467, "mean_absolute_difference_as_percent_of_the_mean_size": 1.9, "mean_absolute_difference_in_changes_between_members_as_percent_of_their_mean_size": 6.4}, "r²SCAN+rVV10 against HSE06": {"on_each_member's_sign": {"agree": 3, "disagree": 0}, "on_each_pair's_order": {"agree": 3, "disagree": 0}, "mean_difference": -0.0567, "mean_absolute_difference_as_percent_of_the_mean_size": 2.3, "mean_absolute_difference_in_changes_between_members_as_percent_of_their_mean_size": 8.5}, "RPBE against HSE06": {"on_each_member's_sign": {"agree": 3, "disagree": 0}, "on_each_pair's_order": {"agree": 3, "disagree": 0}, "mean_difference": -0.123, "mean_absolute_difference_as_percent_of_the_mean_size": 5.1, "mean_absolute_difference_in_changes_between_members_as_percent_of_their_mean_size": 14.9}}}, {"quantity": "the reverse barrier, in eV", "methods_and_checks": ["Plane-wave PAW DFT, with waves that fade out about a cutoff of 510 eV and end at 561, the one k-point (¼, ¼, ¼) and 0.01 eV of Gaussian smearing. A learned potential proposed each route, and r²SCAN and HSE06 each relaxed its ends and its elastic band, unless a member's note says otherwise. The other hybrids are single points on HSE06's path, and the other functionals on r²SCAN's. Each member has its own lowest route, so the partner atoms can differ, as well as what the series changes. A route has a start and an end. Each is this route's own local minimum, with the reactants or the products side by side, and their lowest form can lie well under it. Against 10 measured activation energies of H₂'s reaction with dangling bonds and of the H's loss, with zero-point terms, HSE06 was 0.35 eV off on average (16% of their size). That missed our marks, but beat predicting no change between like cases. The others' mean misses were: HISS 0.36 eV (17%), r²SCAN 0.39 eV (18%). At the Si and Ge of a channel, its barriers counted from H₂ in the gas were on average 0.33 eV too low (21%), and its energies to free an H atom 0.48 eV too high (18%). Some of the measured barriers count from H₂ dissolved in the oxide, which could move that first error by 0.1 eV (6%) either way. Those are all in Si, SiGe, SiC or SiO₂, and no other material's, passivant's or step's energy was checked."], "members": [{"member": "a dangling bond on N, backed by two Si, at H134, 1.6 Å into the amorphous Si₃N₄ from interface 1, Si(001) under Si₃N₄", "note": "In HSE06 the program warned that an end may lie above its minimum, which would make the barrier from it too low. In HSE06 the path passes a well of at least 1.26 eV, so it is more than one step, and only one of its tops was climbed. In r²SCAN the path passes a well of at least 0.84 eV, so it is more than one step, and only one of its tops was climbed.", "HSE06": 2.24, "HISS": 2.46, "r²SCAN": 2.22, "r²SCAN+rVV10": 2.22, "RPBE": 2.09}, {"member": "a dangling bond on N, backed by two Si, at H142, 3.3 Å into the amorphous Si₃N₄ from interface 1, Si(001) under Si₃N₄", "HSE06": 3.25, "HISS": 3.49, "r²SCAN": 3.2, "r²SCAN+rVV10": 3.19, "RPBE": 3.09}, {"member": "a dangling bond on N, backed by two Si, at H144, 3.0 Å into the amorphous Si₃N₄ from interface 1, Si(001) under Si₃N₄", "note": "In r²SCAN another route's end, with the products placed otherwise, lies 0.17 eV under this one's, so the barrier from there is that much higher.", "HSE06": 1.63, "HISS": 1.79, "r²SCAN": 1.61, "r²SCAN+rVV10": 1.6, "RPBE": 1.57}], "agreement": {"margin": 0.05, "all methods": {"on_each_member's_sign": {"agree": 3, "disagree": 0}, "on_each_pair's_order": {"agree": 3, "disagree": 0}}, "HISS against HSE06": {"on_each_member's_sign": {"agree": 3, "disagree": 0}, "on_each_pair's_order": {"agree": 3, "disagree": 0}, "mean_difference": 0.207, "mean_absolute_difference_as_percent_of_the_mean_size": 8.7, "mean_absolute_difference_in_changes_between_members_as_percent_of_their_mean_size": 4.9}, "r²SCAN against HSE06": {"on_each_member's_sign": {"agree": 3, "disagree": 0}, "on_each_pair's_order": {"agree": 3, "disagree": 0}, "mean_difference": -0.03, "mean_absolute_difference_as_percent_of_the_mean_size": 1.3, "mean_absolute_difference_in_changes_between_members_as_percent_of_their_mean_size": 1.9}, "r²SCAN+rVV10 against HSE06": {"on_each_member's_sign": {"agree": 3, "disagree": 0}, "on_each_pair's_order": {"agree": 3, "disagree": 0}, "mean_difference": -0.0367, "mean_absolute_difference_as_percent_of_the_mean_size": 1.5, "mean_absolute_difference_in_changes_between_members_as_percent_of_their_mean_size": 2.5}, "RPBE against HSE06": {"on_each_member's_sign": {"agree": 3, "disagree": 0}, "on_each_pair's_order": {"agree": 3, "disagree": 0}, "mean_difference": -0.123, "mean_absolute_difference_as_percent_of_the_mean_size": 5.2, "mean_absolute_difference_in_changes_between_members_as_percent_of_their_mean_size": 6.2}}}, {"quantity": "the reaction energy, in eV", "methods_and_checks": ["Plane-wave PAW DFT, with waves that fade out about a cutoff of 510 eV and end at 561, the one k-point (¼, ¼, ¼) and 0.01 eV of Gaussian smearing. A learned potential proposed each route, and r²SCAN and HSE06 each relaxed its ends and its elastic band, unless a member's note says otherwise. The other hybrids are single points on HSE06's path, and the other functionals on r²SCAN's. Each member has its own lowest route, so the partner atoms can differ, as well as what the series changes. A route has a start and an end. Each is this route's own local minimum, with the reactants or the products side by side, and their lowest form can lie well under it. Against 10 measured activation energies of H₂'s reaction with dangling bonds and of the H's loss, with zero-point terms, HSE06 was 0.35 eV off on average (16% of their size). That missed our marks, but beat predicting no change between like cases. The others' mean misses were: HISS 0.36 eV (17%), r²SCAN 0.39 eV (18%). At the Si and Ge of a channel, its barriers counted from H₂ in the gas were on average 0.33 eV too low (21%), and its energies to free an H atom 0.48 eV too high (18%). Some of the measured barriers count from H₂ dissolved in the oxide, which could move that first error by 0.1 eV (6%) either way. Those are all in Si, SiGe, SiC or SiO₂, and no other material's, passivant's or step's energy was checked."], "members": [{"member": "a dangling bond on N, backed by two Si, at H134, 1.6 Å into the amorphous Si₃N₄ from interface 1, Si(001) under Si₃N₄", "note": "In HSE06 the program warned that an end may lie above its minimum, which would make the barrier from it too low. In HSE06 the path passes a well of at least 1.26 eV, so it is more than one step, and only one of its tops was climbed. In r²SCAN the path passes a well of at least 0.84 eV, so it is more than one step, and only one of its tops was climbed.", "HSE06": 0.0, "HISS": 0.0, "r²SCAN": 0.0, "r²SCAN+rVV10": 0.0, "RPBE": 0.0}, {"member": "a dangling bond on N, backed by two Si, at H142, 3.3 Å into the amorphous Si₃N₄ from interface 1, Si(001) under Si₃N₄", "HSE06": -0.26, "HISS": -0.26, "r²SCAN": -0.29, "r²SCAN+rVV10": -0.31, "RPBE": -0.28}, {"member": "a dangling bond on N, backed by two Si, at H144, 3.0 Å into the amorphous Si₃N₄ from interface 1, Si(001) under Si₃N₄", "note": "In r²SCAN another route's end, with the products placed otherwise, lies 0.17 eV under this one's, so the barrier from there is that much higher.", "HSE06": 0.41, "HISS": 0.4, "r²SCAN": 0.4, "r²SCAN+rVV10": 0.4, "RPBE": 0.44}], "agreement": {"margin": 0.05, "all methods": {"on_each_member's_sign": {"agree": 2, "disagree": 0, "too_close_to_tell": 1}, "on_each_pair's_order": {"agree": 3, "disagree": 0}}, "HISS against HSE06": {"on_each_member's_sign": {"agree": 2, "disagree": 0, "too_close_to_tell": 1}, "on_each_pair's_order": {"agree": 3, "disagree": 0}, "mean_difference": -0.00333, "mean_absolute_difference_as_percent_of_the_mean_size": 1.5, "mean_absolute_difference_in_changes_between_members_as_percent_of_their_mean_size": 1.5}, "r²SCAN against HSE06": {"on_each_member's_sign": {"agree": 2, "disagree": 0, "too_close_to_tell": 1}, "on_each_pair's_order": {"agree": 3, "disagree": 0}, "mean_difference": -0.0133, "mean_absolute_difference_as_percent_of_the_mean_size": 6.0, "mean_absolute_difference_in_changes_between_members_as_percent_of_their_mean_size": 4.5}, "r²SCAN+rVV10 against HSE06": {"on_each_member's_sign": {"agree": 2, "disagree": 0, "too_close_to_tell": 1}, "on_each_pair's_order": {"agree": 3, "disagree": 0}, "mean_difference": -0.02, "mean_absolute_difference_as_percent_of_the_mean_size": 9.0, "mean_absolute_difference_in_changes_between_members_as_percent_of_their_mean_size": 7.5}, "RPBE against HSE06": {"on_each_member's_sign": {"agree": 2, "disagree": 0, "too_close_to_tell": 1}, "on_each_pair's_order": {"agree": 3, "disagree": 0}, "mean_difference": 0.00333, "mean_absolute_difference_as_percent_of_the_mean_size": 7.5, "mean_absolute_difference_in_changes_between_members_as_percent_of_their_mean_size": 7.5}}}, {"quantity": "the top's height over the separated reactants, with the site neutral, any molecule in the gas and any carrier at the band edge of Si, in eV", "methods_and_checks": ["Plane-wave PAW DFT, with waves that fade out about a cutoff of 510 eV and end at 561, the one k-point (¼, ¼, ¼) and 0.01 eV of Gaussian smearing. A learned potential proposed each route, and r²SCAN and HSE06 each relaxed its ends and its elastic band, unless a member's note says otherwise. The other hybrids are single points on HSE06's path, and the other functionals on r²SCAN's. Each member has its own lowest route, so the partner atoms can differ, as well as what the series changes. A route has a start and an end. Each is this route's own local minimum, with the reactants or the products side by side, and their lowest form can lie well under it. Against 10 measured activation energies of H₂'s reaction with dangling bonds and of the H's loss, with zero-point terms, HSE06 was 0.35 eV off on average (16% of their size). That missed our marks, but beat predicting no change between like cases. The others' mean misses were: HISS 0.36 eV (17%), r²SCAN 0.39 eV (18%). At the Si and Ge of a channel, its barriers counted from H₂ in the gas were on average 0.33 eV too low (21%), and its energies to free an H atom 0.48 eV too high (18%). Some of the measured barriers count from H₂ dissolved in the oxide, which could move that first error by 0.1 eV (6%) either way. Those are all in Si, SiGe, SiC or SiO₂, and no other material's, passivant's or step's energy was checked."], "members": [{"member": "a dangling bond on N, backed by two Si, at H134, 1.6 Å into the amorphous Si₃N₄ from interface 1, Si(001) under Si₃N₄", "note": "In HSE06 the program warned that an end may lie above its minimum, which would make the barrier from it too low. In HSE06 the path passes a well of at least 1.26 eV, so it is more than one step, and only one of its tops was climbed. In r²SCAN the path passes a well of at least 0.84 eV, so it is more than one step, and only one of its tops was climbed.", "HSE06": 2.9, "HISS": 3.07, "r²SCAN": 2.83, "r²SCAN+rVV10": 2.72, "RPBE": 3.07}, {"member": "a dangling bond on N, backed by two Si, at H142, 3.3 Å into the amorphous Si₃N₄ from interface 1, Si(001) under Si₃N₄", "HSE06": 3.52, "HISS": 3.71, "r²SCAN": 3.4, "r²SCAN+rVV10": 3.27, "RPBE": 3.64}, {"member": "a dangling bond on N, backed by two Si, at H144, 3.0 Å into the amorphous Si₃N₄ from interface 1, Si(001) under Si₃N₄", "note": "In r²SCAN another route's end, with the products placed otherwise, lies 0.17 eV under this one's, so the barrier from there is that much higher.", "HSE06": 2.41, "HISS": 2.51, "r²SCAN": 2.33, "r²SCAN+rVV10": 2.22, "RPBE": 2.64}], "agreement": {"margin": 0.05, "all methods": {"on_each_member's_sign": {"agree": 3, "disagree": 0}, "on_each_pair's_order": {"agree": 3, "disagree": 0}}, "HISS against HSE06": {"on_each_member's_sign": {"agree": 3, "disagree": 0}, "on_each_pair's_order": {"agree": 3, "disagree": 0}, "mean_difference": 0.153, "mean_absolute_difference_as_percent_of_the_mean_size": 5.2, "mean_absolute_difference_in_changes_between_members_as_percent_of_their_mean_size": 8.1}, "r²SCAN against HSE06": {"on_each_member's_sign": {"agree": 3, "disagree": 0}, "on_each_pair's_order": {"agree": 3, "disagree": 0}, "mean_difference": -0.09, "mean_absolute_difference_as_percent_of_the_mean_size": 3.1, "mean_absolute_difference_in_changes_between_members_as_percent_of_their_mean_size": 4.5}, "r²SCAN+rVV10 against HSE06": {"on_each_member's_sign": {"agree": 3, "disagree": 0}, "on_each_pair's_order": {"agree": 3, "disagree": 0}, "mean_difference": -0.207, "mean_absolute_difference_as_percent_of_the_mean_size": 7.0, "mean_absolute_difference_in_changes_between_members_as_percent_of_their_mean_size": 6.3}, "RPBE against HSE06": {"on_each_member's_sign": {"agree": 3, "disagree": 0}, "on_each_pair's_order": {"agree": 3, "disagree": 0}, "mean_difference": 0.173, "mean_absolute_difference_as_percent_of_the_mean_size": 5.9, "mean_absolute_difference_in_changes_between_members_as_percent_of_their_mean_size": 9.9}}}]}